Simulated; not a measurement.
{"title": "Electromigration: the electrons' wind on Si as it jumps into a vacancy of TaSi2", "method": "Plane-wave PAW DFT, at 570 eV with a Fermi–Dirac smearing of 0.1 eV and no spin–orbit coupling, in a cell of 162 sites at the cold lattice. r²SCAN relaxed this named jump's ends, from shaken starts, and its path, by a nudged elastic band of five images that also tried three routes to the side, and searched its start and top for lower electronic states. Other routes through the crystal weren't searched here. On a spline through that band, and with no further relaxation, 9 images (half of them by symmetry) gave self-consistent Hamiltonians on 4×4×4 k-points, which the program projected on s, p and d orbitals on 2×2×2. The highest energy is that of a parabola through the top three. The wind is from our own script, and not from that program. It sets each Hamiltonian into the infinite crystal, solves for the scattered waves at the Fermi level (broadened by 0.06 eV) to all orders, fills them as a current would with one relaxation time for all, and sums their work on the atom and its yielding neighbours. Between images it interpolates the Hamiltonians by a cubic, and takes more points of that wherever the force peaks. PBEsol, RPBE and LAK take the same path, scaled to each one's own volume of the crystal, and start from the same spin state. This is a jump in the bulk, whereas atoms in a thin line mostly move along its boundaries and faces. LAK's energies aren't given.", "our tests": "From cells of 64 sites to ones of 108 or 125, r²SCAN's K changed by 1 to 11% for the own atoms of Al, Cu and Mo, by 9 µΩ·cm (over half of a value near zero) for Rh's, and by 40% for Ni in NiAl. From about 100 sites to twice as many, it changed by 7% for that jump and by 4% for one of Al in CuAl2. Twice as many images changed it by 2% or less for Mn in Cu and Nb in Al3Nb, by 3 and 12 µΩ·cm (17% and nearly all, of values near zero) for Ir in IrAl and Rh in RhSi, and by 6 to 48% for Co in Cu, Rh, Ir, W and Co2Si, whose electronic state seems to switch on the way. A band of 11 images changed it by at most 5% in five crooked jumps, and twice the broadening raised Mo's by 11%. On unrelaxed jumps in PBEsol, a rough second route through the program's own linear response gave the force at the top within about 15% in Cu and Al and 35% in Mo. The single relaxation time is untested, and matters most where electrons and holes nearly cancel.", "lab check": "This method missed its lab check. Against 14 firmly measured effective charges times resistivities, nearly all in noble or simple metals, the main method had the wrong sign in 1 (sodium, whose cold cell distorted), and erred by a factor of 1.7 on average, with a wrong sign counted as tenfold. Against 14 less certain ones it had the wrong sign in 4, and the factor was 3.3. In transition metals its sign was wrong in 3 of 4. Most measurements include the direct force, and laboratories differ severalfold. We found none for Ru, Mo, Rh, Ir, W or a compound.", "host": {"formula": "TaSi2", "structure": "C40", "space group": "P6_222 (180)", "a, b and c in r²SCAN, Å": [4.776, 4.776, 6.56]}, "jump": {"sites": "from the Si site to another", "length, Å": 2.62, "in units of a, b and c": [0.32, 0.63, 0.0], "its path, in r²SCAN": "With its copies this jump leads only among a few sites, so it carries no matter by itself."}, "result": {"about": "K is the current's work over the whole jump, divided by the jump's length, the charge e and the current density. It's negative where the atom is pushed along the electrons' flow, towards the anode, and K over the metal's resistivity is the wind's part of this jump's effective charge Z*. The field's direct force isn't in it. An element's measured Z* combines all the jumps that carry it through the crystal, and a solute's also has the flow of vacancies around it.", "the wind's coefficient K, in µΩ·cm, for a current along the jump": {"r²SCAN": 18, "PBEsol": 14, "RPBE": 3, "LAK": 8}, "K with the Fermi level 0.05 eV lower and higher, in r²SCAN": [9, 8], "direction": "The direction is uncertain, as a value lies within 20 µΩ·cm of zero or changes sign with the Fermi level. K's real sign may be the opposite, since this method often had the wrong sign against the few, uncertain measurements in transition metals.", "the size of its mean force at 10 MA/cm², in r²SCAN, eV/µm": 0.018, "the highest energy over the start, with no current, eV": {"r²SCAN": 0.68, "PBEsol": 0.69, "RPBE": 0.67}, "rates": {"about": "The common logarithm of (kT/h) exp(−E/kT), per second, for this jump once the vacancy is there, with the highest energy as E. The prefactor is assumed, so it may be a power of ten or two off. In our tests, larger cells changed such barriers by up to 7%, or by up to about 2.5 powers of ten at 105 °C.", "105 °C": {"r²SCAN": 3.8, "PBEsol": 3.7, "RPBE": 4.0}, "400 °C": {"r²SCAN": 8.1, "PBEsol": 8.0, "RPBE": 8.1}}}, "along the path, in r²SCAN": {"the atom's progress along the jump at each image, Å": [0.1, 0.4, 0.7, 1.01, 1.31, 1.62, 1.93, 2.23, 2.53], "energy at each image, eV": [0.0, 0.13, 0.38, 0.6, 0.68, 0.6, 0.38, 0.13, 0.0], "K in each stretch between images, µΩ·cm": [-15, 84, 33, -25, -25, 33, 84, -15], "its nearest atoms in r²SCAN, Å": {"at the start": ["2 Si at 2.49", "2 Ta at 2.63", "2 Ta at 2.71", "2 Si at 2.87", "1 Ta at 2.91"], "at the top": ["2 Ta at 2.47", "4 Si at 2.53"]}, "the whole defect's resistivity, µΩ·cm per at.%": {"by our script, with Ziman's formula, along the jump": {"at the start": 49.7, "at the middle image": 51.2}, "at the start, as a mean over directions": {"by that formula": 45.7, "by the program's own solver, in r²SCAN": 46.8}}}, "series": ["The electrons' wind on the host atoms in conductors for wiring"], "structures, in r²SCAN": {"crystal": {"primitive vectors, Å": [[4.7755, 0.0, 0.0], [-2.3878, 4.1357, 0.0], [0.0, 0.0, 6.5604]], "atoms, Å": ["Ta -1.1939 2.0679 1.0934", "Ta 1.1939 2.0679 5.467", "Ta 2.3878 0 3.2802", "Si 2.3878 2.8239 3.2802", "Si -1.2517 3.4798 5.467", "Si 1.2517 3.4798 1.0934", "Si 0 1.3119 3.2802", "Si 3.6394 0.6559 5.467", "Si 1.1361 0.6559 1.0934"], "supercell, in primitive vectors": [[0, 0, -2], [0, -3, 0], [-3, -3, 0]]}, "the jump's two sites, Å": [[2.3878, 2.8239, 3.2802], [2.3878, 5.4476, 3.2802]], "the atom and its nearest at the start, from its first site": ["Si 0 0.097 0", "Si 1.112 0.692 2.148", "Si -1.113 0.693 -2.148", "Ta -1.192 -0.764 2.185", "Ta 1.192 -0.765 -2.186", "Ta 2.428 1.3 -0.001", "Ta -2.428 1.3 0.001", "Si 2.379 -1.5 0.005", "Si -2.38 -1.5 -0.005", "Ta 0 -2.809 0", "Si 1.089 2.005 -2.105", "Si -1.09 2.006 2.105", "Si 1.25 -2.163 2.183", "Si -1.251 -2.164 -2.183", "Ta 1.212 3.374 2.229", "Ta -1.212 3.374 -2.23", "Si 3.624 0.661 -2.2", "Si -3.625 0.661 2.2", "Ta 3.579 -0.754 2.188", "Ta -3.579 -0.754 -2.188"], "the atom and its nearest at the top, from its first site": ["Si 0 1.313 0.001", "Ta 2.467 1.312 0", "Ta -2.467 1.311 0", "Si 1.134 0.63 2.154", "Si -1.135 1.993 2.154", "Si 1.133 1.992 -2.154", "Si -1.133 0.631 -2.153", "Ta 1.201 3.366 2.205", "Ta -1.2 -0.742 2.205", "Ta -1.2 3.367 -2.207", "Ta 1.2 -0.743 -2.206", "Si -2.297 4.092 0.008", "Si 2.297 -1.469 0.008", "Si 2.297 4.093 -0.008", "Si -2.297 -1.468 -0.009", "Ta 0 5.527 0", "Ta 0 -2.904 0", "Si -1.204 4.745 2.16", "Si 1.203 4.745 -2.16", "Si 1.203 -2.121 2.161", "Si -1.204 -2.122 -2.161"]}, "run_times": ["r²SCAN relaxation of the perfect crystal (9 atoms): 12 s on 8 vCPUs (AMD EPYC).", "r²SCAN relaxations and nudged elastic band in the DFT code, in which at least one calculation stopped for want of memory (161 atoms): 3,849 s on 16 vCPUs (AMD EPYC).", "r²SCAN relaxations and nudged elastic band in the DFT code (161 atoms): 258 s on one H200.", "r²SCAN single points along a jump, with their models in local orbitals, in the DFT code (161 atoms): 3,570 s on 32 vCPUs (Intel Xeon).", "PBEsol stresses of the perfect crystal, for its volume, in the DFT code (9 atoms): 28 s on 8 vCPUs (AMD EPYC).", "PBEsol single points along a jump, with their models in local orbitals, in the DFT code (161 atoms): 2,369 s on 32 vCPUs (AMD EPYC).", "RPBE stresses of the perfect crystal, for its volume, in the DFT code (9 atoms): 27 s on 8 vCPUs (AMD EPYC).", "RPBE single points along a jump, with their models in local orbitals, in the DFT code (161 atoms): 7,959 s on 32 vCPUs (Intel Xeon).", "LAK stresses of the perfect crystal, for its volume, in the DFT code (9 atoms): 35 s on 8 vCPUs (AMD EPYC).", "LAK single points along a jump, with their models in local orbitals, in the DFT code (161 atoms): 2,819 s on 32 vCPUs (AMD EPYC).", "r²SCAN residual resistivity in the DFT code (161 atoms): 599 s on 16 vCPUs (AMD EPYC)."]}